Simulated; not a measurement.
{"formula": "Ba3B2S6", "space_group": "C2/m", "property": "band gap", "method": {"name": "HSE06, without phonons or spin–orbit coupling, but for the values that name the coupling", "program": "dft", "known_error": "In our tests on 150 semiconductors to which it gave 1 to 4 eV, HSE06 missed the measured gap by 0.3 eV on average, and was up to about 1 eV too narrow in ionic ones."}, "notes": ["HSE06's band edges were sought on its k-mesh, at points where the ground state's bands lie at or near their edges, and where its own levels pointed to a narrower gap. So a place that symmetry doesn't fix is usually taken from those bands, and is only rough.", "Coordinates of k are in the reciprocal axes of the conventional cell."], "caution": "The crystal's structure or ground state is in some doubt; see the notes after the results.", "values": {"band_gap_eV": 3.18, "gap_type": "indirect", "valence_top_at": "zone-boundary point k = (1, 0, −0.5)", "conduction_bottom_at": "near k = (0, 0.21, 0)", "least_direct_gap_eV": 3.31, "least_direct_gap_at": "zone-boundary point k = (1, 0, 0)", "band_gap_with_spin_orbit_eV": 3.18}, "structure": {"cell": {"a": 7.243, "b": 6.671, "c": 12.168, "beta": 101.53}, "sites": [["Ba", "2a", 0, 0, 0], ["Ba", "4i", 0.1754, 0, 0.3542], ["B", "4i", 0.2562, 0, 0.7626], ["S", "4i", 0.3041, 0, 0.6179], ["S", "8j", 0.2023, 0.2325, 0.8254]], "relaxed_in": "r²SCAN+rVV10", "starting_structure": "a calculated one from the Alexandria database"}, "ground_state": {"method": "r²SCAN+rVV10", "program": "dft", "energy_above_hull_meV_per_atom": 64, "band_gap_eV": 2.6, "magnetic_order": "none"}, "notes_on_the_results": {"notes": ["Spin–orbit coupling doesn't change the gap in r²SCAN on this structure, and so is taken not to change HSE06's.", "The remaining notes are on the crystal's structure and ground state.", "Another structure of this formula, one built by analogy with a form of Sr₃B₂S₆, in space group C2/c, lies 53 meV per atom below the crystal."]}, "run_times": {"this_property": ["HSE06 single point with band energies (11 atoms, 36 k-points, bands at 5 k-points): 15 s on 16 vCPUs (AMD EPYC).", "r²SCAN single point, 2 runs (11 atoms): 8 s (36 k-points) and 17 s (147 k-points) on 4 vCPUs (AMD EPYC).", "r²SCAN single point with band energies (11 atoms, 36 k-points, bands at 77 k-points): 8 s on 16 vCPUs (AMD EPYC).", "r²SCAN single point with band energies, 2 runs (11 atoms, 36 k-points): 10 s (bands at 23 k-points) and 11 s (bands at 16 k-points) on 4 vCPUs (AMD EPYC).", "r²SCAN+SOC single point with band energies (11 atoms, 36 k-points, with a search for the band edges over many further k-points): 14 s on 16 vCPUs (AMD EPYC).", "Together these used 13 vCPU-minutes.", "Of these, the runs added for a study of the band edges with spin–orbit coupling (methods run: r²SCAN, r²SCAN+SOC) used 8.9 vCPU-minutes.", "A calculation may also rest on runs that weren't added for it."]}}